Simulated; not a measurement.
{"formula": "GdSbI6", "space_group": "C2", "property": "Bader charges", "method": {"name": "r²SCAN+rVV10, with Bader's analysis of the density", "program": "our DFT code", "known_error": "In our tests on over 100 crystals, our DFT code's and VASP's mean charges of an element differed by 0.01 e in the median, and by about 0.3 e at most, in perchlorates, where our DFT code's match a calculation with all the electrons."}, "notes": ["A Bader charge is not an oxidation state: in a salt it's usually smaller, and in an alloy it also counts how the atoms share the space.", "Our own script averages the atoms' charges, and gives any maximum of the density on a bond between two like atoms of a non-metal or metalloid to those atoms.", "The values leave out spin–orbit coupling.", "The remaining notes are on the crystal's structure and ground state.", "The gap of a halide in r²SCAN+rVV10 is typically 25 to 35% too narrow, by our tests.", "With spin–orbit coupling a gap in r²SCAN+rVV10 is usually too narrow, so it needn't be nearer the real one than the gap without.", "r²SCAN+rVV10 can choose the wrong magnetic order, or give one to a crystal that really has none."], "caution": "The crystal's structure or ground state is in some doubt; see the notes after the results.", "values": {"mean_charges_e": {"Gd": 1.87, "Sb": 1.06, "I": -0.49}, "mean_basin_volumes_Å3": {"Gd": 18.2, "Sb": 22.8, "I": 49.3}}, "structure": {"cell": {"a": 7.519, "b": 13.012, "c": 7.381, "beta": 109.67}, "sites": [["Gd", "2a", 0, 0, 0], ["Sb", "2a", 0, 0.6667, 0], ["I", "4c", 0.2426, 0.8324, 0.2557], ["I", "4c", 0.246, 0.6648, 0.7494], ["I", "4c", 0.2499, 0.0036, 0.7484]], "relaxed_in": "r²SCAN+rVV10", "starting_structure": "a calculated one from the Open Quantum Materials Database"}, "ground_state": {"method": "r²SCAN+rVV10", "program": "our DFT code", "energy_above_hull_meV_per_atom": 4, "magnetic_order": "ferromagnetic", "kind_of_order_is_decided_in_this_method": false}, "notes_on_the_results": {"notes": ["The remaining notes are on the crystal's structure and ground state.", "The magnetic order is undecided, since the lowest states are too close to rank with confidence. The spins lie 7.4 Å or more apart and hardly couple, so they would be paramagnetic at all but the lowest temperatures."]}, "run_times": {"this_property": ["Our DFT code, r²SCAN+rVV10 single point with Bader charges (8 atoms, 180 k-points, spin-polarised): 71 s on 16 vCPUs (AMD EPYC)."]}}